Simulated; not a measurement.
{"formula": "Ca2PtCu", "space_group": "P2_1/m", "property": "orbital make-up of the electronic states", "method": {"name": "r²SCAN, with Löwdin's projections of the states", "program": "our DFT code", "known_error": "In our tests on 61 crystals, our DFT code and VASP agreed within 0.05 eV on a centre and 1 point on a share nine times in ten, but another choice of orbitals often changes a share by 10 to 60% of itself, and typically moves a centre by 0.1 eV, or by 0.3 for an early metal's d and 0.7 for a metal's p."}, "notes": ["Our DFT code projects the states on free atoms' orbitals, made orthogonal by Löwdin's method, and our own script averages over energy, so counts and shares are approximate.", "A shell's centre is the mean energy of the middle 80% of its filled states, over all its element's atoms, and its marks are the means around their 10% and 90% points. Its count includes its share of the bonds, so a formally empty shell has one too.", "Energies are from the Fermi level, and states are counted down to −12 eV. A shell may have gaps between its marks, so its centre is a mean and needn't be a level. Weight in a distant band can pull a mark far out, and the centre too.", "Densities of states are of both spins, and are converged to about 5%, except beside narrow peaks and in dips. Those at the Fermi level are averaged over about 0.1 eV, so beside a steep edge they take in its tail.", "The empty d shell of Ca is projected on for the shares, and not for the counts.", "The d shell of Ca is wide enough to take in part of the neighbours' states, so its weight at the Fermi level can be too high.", "These states are calculated without spin–orbit coupling, which would split Pt 5d."], "caution": "Some of these results are doubtful; see the notes after them.", "structure": {"cell": {"a": 5.711, "b": 4.251, "c": 8.15, "beta": 110.95}, "sites": [["Ca", "2e", 0.2112, 0.25, 0.4339], ["Ca", "2e", 0.2223, 0.25, 0.924], ["Pt", "2e", 0.6267, 0.25, 0.282], ["Cu", "2e", 0.6342, 0.25, 0.7824]], "relaxed_in": "r²SCAN", "starting_structure": "a calculated one from the Open Quantum Materials Database"}, "values": {"filled_shells": {"Pt 5d": {"electrons_per_atom": 9.5, "centre_eV": -3.06, "lower_mark_eV": -3.9, "upper_mark_eV": -1.9}, "Cu 3d": {"electrons_per_atom": 9.9, "centre_eV": -2.83, "lower_mark_eV": -3.8, "upper_mark_eV": -2.0}}, "states_at_the_fermi_level_per_eV_per_atom": 0.33, "mean_states_per_eV_per_atom_in_ranges_from_the_fermi_level": {"−1.5 to 0 eV": 0.38, "−0.3 to 0 eV": 0.36, "0 to 0.3 eV": 0.32, "0 to 1.5 eV": 0.58}, "shares_at_the_fermi_level_percent": {"Ca 3d": 36, "Pt 5d": 8, "Cu 3d": 4, "the rest": 53}, "states_at_the_fermi_level_per_eV_per_atom_of_its_element": {"Ca 3d": 0.24, "Pt 5d": 0.11, "Cu 3d": 0.048}}, "ground_state": {"method": "r²SCAN", "program": "our DFT code", "energy_above_hull_meV_per_atom": 9, "magnetic_order": "none"}, "notes_on_the_results": {"notes": ["Within 1.5 eV of the Fermi level the density of states, per eV and atom and averaged over about 0.1 eV, is highest (0.90) at +1.45 eV. Within 1.5 eV of the Fermi level it is lowest (0.21) at −0.70 eV.", "The rest of the states lies in shells that aren't named, such as most elements' outer s, or in no orbital, as between the atoms. At the Fermi level it is so large that the named shells are a poor description. Most metals' empty p shells aren't projected on, so their neighbours' counts and shares take in part of that weight."]}, "run_times": {"this_property": ["Our DFT code, r²SCAN single point with density of states, 2 runs (8 atoms, 280 k-points, 1,728-point k-mesh for the density of states): 33 s each on 16 vCPUs (AMD EPYC).", "Of these, the runs added for the analysis of the shells (methods run: r²SCAN) used 8.8 vCPU-minutes.", "Of these, the runs added for the analysis of the Fermi level (methods run: r²SCAN) used 8.8 vCPU-minutes.", "A calculation may also rest on runs that weren't added for it."]}}